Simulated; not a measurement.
{"series": "Loss of a proton from As(V) with 1 × L, at a net charge of −1", "what_changes": "the ligand L", "about": "These values are gathered from the members' own records, and the series may have further members that aren't given here. A pair of members is compared in the methods that have both. The methods disagree on it if two put it in opposite orders, each by more than any stated margin, and it's otherwise too close to tell if one is within that margin. Signs are counted likewise. A percentage is null where the mean size is within the margin. Agreement between methods doesn't show that they're right.", "quantities": [{"quantity": "pKa, with 12 outer waters", "methods_and_checks": ["Single points in def2-TZVPD and SMD water, with any CCSD(T) in a local approximation (DLPNO) and near its basis limit, on B3LYP-D4's structures and vibrations of the lowest forms that a learned potential proposed, at 25 °C. Any CCSD(T) has ωB97M-V's outer waters. All methods share their arrangements, which scatter by about 6 kJ/mol a solute, so small differences between members may be chance. Against 183 pKa values of complexes and oxoacids that were measured, or follow from measured constants, ωB97M-V's values with 12 outer waters were 1.6 powers of ten off on average (26% of their mean size), with a mean error of −0.3. The other methods' average misses were: PBE0-D3(BJ) 2.2, r²SCAN-D4 2.6, CCSD(T) 2.1 (on 81). Between like-charged cases that differ only in the ion or the ligand, the 1548 changes were off by 55% of their measured mean size, and 90% of the 1221 of a power of ten or more had the right sign. Within one oxidation state, the 563 changes were off by 80% of their measured mean size, and 85% of the 362 of a power of ten or more had the right sign. The check of ωB97M-V, whose marks were 2 powers of ten, 50% and 85%, was missed. "], "members": [{"member": "L-tartrate", "note": "[As(C₄H₃O₆)(OH)₃]⁻ ⇌ [As(C₄H₂O₆)(OH)₃]²⁻ + H⁺.", "ωB97M-V": 2.8, "PBE0-D3(BJ)": 1.7, "r²SCAN-D4": 2.0, "CCSD(T)": 3.4}, {"member": "acetate", "note": "[AsO₂(C₂H₃O₂)(OH)]⁻ ⇌ [AsO₃(C₂H₃O₂)]²⁻ + H⁺. Its record lists a doubt.", "ωB97M-V": 7.8, "PBE0-D3(BJ)": 7.6, "r²SCAN-D4": 6.8, "CCSD(T)": 8.7}, {"member": "catecholate", "note": "[As(C₆H₄O₂)(OH)₄]⁻ ⇌ [AsO₃(C₆H₅O₂)]²⁻ + H₂O + H⁺.", "ωB97M-V": 9.2, "PBE0-D3(BJ)": 6.0, "r²SCAN-D4": 9.0, "CCSD(T)": 3.9}, {"member": "glycinate", "note": "[As(C₂H₄NO₂)(OH)₅]⁻ ⇌ [AsO₃(C₂H₄NO₂)]²⁻ + 2 H₂O + H⁺.", "ωB97M-V": 9.2, "PBE0-D3(BJ)": 4.5, "r²SCAN-D4": 6.2, "CCSD(T)": 2.7}, {"member": "malonate", "note": "[As(C₃H₂O₄)(OH)₄]⁻ ⇌ [AsO₂(C₃H₂O₄)(OH)]²⁻ + H₂O + H⁺.", "ωB97M-V": 7.1, "PBE0-D3(BJ)": 5.3, "r²SCAN-D4": 6.4, "CCSD(T)": 4.1}, {"member": "oxalate", "note": "[As(C₂O₄)(OH)₄]⁻ ⇌ [AsO₂(C₂O₄)(OH)]²⁻ + H₂O + H⁺.", "ωB97M-V": 7.1, "PBE0-D3(BJ)": 3.6, "r²SCAN-D4": 6.1, "CCSD(T)": 1.9}, {"member": "peroxide", "note": "[AsO₂(HO₂)(OH)]⁻ ⇌ [AsO₃(HO₂)]²⁻ + H⁺.", "ωB97M-V": 7.4, "PBE0-D3(BJ)": 6.5, "r²SCAN-D4": 5.9, "CCSD(T)": 7.8}, {"member": "phosphate", "note": "[As(HPO₄)(OH)₄]⁻ ⇌ [AsO₂(HPO₄)(OH)]²⁻ + H₂O + H⁺.", "ωB97M-V": -0.1, "PBE0-D3(BJ)": -3.0, "r²SCAN-D4": -2.2, "CCSD(T)": -3.2}, {"member": "silicate", "note": "[AsO₂(H₃SiO₄)(OH)]⁻ ⇌ [AsO₃(H₃SiO₄)]²⁻ + H⁺.", "ωB97M-V": 5.9, "PBE0-D3(BJ)": 4.8, "r²SCAN-D4": 4.5, "CCSD(T)": 6.6}], "agreement": {"margin": 0.5, "all methods": {"on_each_member's_sign": {"agree": 8, "disagree": 0, "too_close_to_tell": 1}, "on_each_pair's_order": {"agree": 16, "disagree": 11, "too_close_to_tell": 9}}, "PBE0-D3(BJ) against ωB97M-V": {"on_each_member's_sign": {"agree": 8, "disagree": 0, "too_close_to_tell": 1}, "on_each_pair's_order": {"agree": 23, "disagree": 5, "too_close_to_tell": 8}, "mean_difference": -2.16, "mean_absolute_difference_as_percent_of_the_mean_size": 34.3, "mean_absolute_difference_in_changes_between_members_as_percent_of_their_mean_size": 52.6}, "r²SCAN-D4 against ωB97M-V": {"on_each_member's_sign": {"agree": 8, "disagree": 0, "too_close_to_tell": 1}, "on_each_pair's_order": {"agree": 26, "disagree": 1, "too_close_to_tell": 9}, "mean_difference": -1.3, "mean_absolute_difference_as_percent_of_the_mean_size": 20.7, "mean_absolute_difference_in_changes_between_members_as_percent_of_their_mean_size": 28.4}, "CCSD(T) against ωB97M-V": {"on_each_member's_sign": {"agree": 8, "disagree": 0, "too_close_to_tell": 1}, "on_each_pair's_order": {"agree": 18, "disagree": 11, "too_close_to_tell": 7}, "mean_difference": -2.28, "mean_absolute_difference_as_percent_of_the_mean_size": 45.4, "mean_absolute_difference_in_changes_between_members_as_percent_of_their_mean_size": 103.6}}}, {"quantity": "pKa, with no outer waters", "methods_and_checks": ["Single points in def2-TZVPD and SMD water, with any CCSD(T) in a local approximation (DLPNO) and near its basis limit, on B3LYP-D4's structures and vibrations of the lowest forms that a learned potential proposed, at 25 °C. Each species' form was chosen by ωB97M-V, allowing for outer waters, and so needn't be its lowest without them, or in another method. Against 184 pKa values of complexes and oxoacids that were measured, or follow from measured constants, ωB97M-V's values with no outer waters were 3.7 powers of ten off on average (61% of their mean size), with a mean error of −1.6. The other methods' average misses were: PBE0-D3(BJ) 3.7, r²SCAN-D4 3.6, LC-ωPBE-D3(BJ) 3.8, CCSD(T) 4.3 (on 98). Between like-charged cases that differ only in the ion or the ligand, the 1583 changes were off by 91% of their measured mean size, and 87% of the 1256 of a power of ten or more had the right sign. Within one oxidation state, the 564 changes were off by 118% of their measured mean size, and 85% of the 363 of a power of ten or more had the right sign. The check of ωB97M-V, whose marks were 2 powers of ten, 50% and 85%, was missed. "], "members": [{"member": "L-tartrate", "note": "[As(C₄H₃O₆)(OH)₃]⁻ ⇌ [As(C₄H₂O₆)(OH)₃]²⁻ + H⁺.", "ωB97M-V": 4.1, "PBE0-D3(BJ)": 6.7, "r²SCAN-D4": 5.4, "LC-ωPBE-D3(BJ)": 6.7, "CCSD(T)": 6.3}, {"member": "acetate", "note": "[AsO₂(C₂H₃O₂)(OH)]⁻ ⇌ [AsO₃(C₂H₃O₂)]²⁻ + H⁺. Its record lists a doubt.", "ωB97M-V": 11.2, "PBE0-D3(BJ)": 13.6, "r²SCAN-D4": 12.7, "LC-ωPBE-D3(BJ)": 13.5, "CCSD(T)": 13.8}, {"member": "catecholate", "note": "[As(C₆H₄O₂)(OH)₄]⁻ ⇌ [AsO₃(C₆H₅O₂)]²⁻ + H₂O + H⁺.", "ωB97M-V": 11.7, "PBE0-D3(BJ)": 13.2, "r²SCAN-D4": 14.2, "LC-ωPBE-D3(BJ)": 13.7, "CCSD(T)": 8.1}, {"member": "glycinate", "note": "[As(C₂H₄NO₂)(OH)₅]⁻ ⇌ [AsO₃(C₂H₄NO₂)]²⁻ + 2 H₂O + H⁺.", "ωB97M-V": 7.9, "PBE0-D3(BJ)": 9.7, "r²SCAN-D4": 10.6, "LC-ωPBE-D3(BJ)": 9.7, "CCSD(T)": 3.1}, {"member": "malonate", "note": "[As(C₃H₂O₄)(OH)₄]⁻ ⇌ [AsO₂(C₃H₂O₄)(OH)]²⁻ + H₂O + H⁺.", "ωB97M-V": 5.7, "PBE0-D3(BJ)": 7.8, "r²SCAN-D4": 7.8, "LC-ωPBE-D3(BJ)": 7.8, "CCSD(T)": 4.4}, {"member": "oxalate", "note": "[As(C₂O₄)(OH)₄]⁻ ⇌ [AsO₂(C₂O₄)(OH)]²⁻ + H₂O + H⁺.", "ωB97M-V": 10.1, "PBE0-D3(BJ)": 11.5, "r²SCAN-D4": 11.9, "LC-ωPBE-D3(BJ)": 12.6, "CCSD(T)": 6.5}, {"member": "peroxide", "note": "[AsO₂(HO₂)(OH)]⁻ ⇌ [AsO₃(HO₂)]²⁻ + H⁺.", "ωB97M-V": 11.4, "PBE0-D3(BJ)": 13.7, "r²SCAN-D4": 12.5, "LC-ωPBE-D3(BJ)": 13.8, "CCSD(T)": 13.4}, {"member": "phosphate", "note": "[As(HPO₄)(OH)₄]⁻ ⇌ [AsO₂(HPO₄)(OH)]²⁻ + H₂O + H⁺.", "ωB97M-V": 2.2, "PBE0-D3(BJ)": 4.6, "r²SCAN-D4": 4.2, "LC-ωPBE-D3(BJ)": 4.7, "CCSD(T)": 0.7}, {"member": "silicate", "note": "[AsO₂(H₃SiO₄)(OH)]⁻ ⇌ [AsO₃(H₃SiO₄)]²⁻ + H⁺.", "ωB97M-V": 10.7, "PBE0-D3(BJ)": 13.4, "r²SCAN-D4": 11.9, "LC-ωPBE-D3(BJ)": 13.5, "CCSD(T)": 13.0}], "agreement": {"margin": 0.5, "all methods": {"on_each_member's_sign": {"agree": 9, "disagree": 0}, "on_each_pair's_order": {"agree": 25, "disagree": 6, "too_close_to_tell": 5}}, "PBE0-D3(BJ) against ωB97M-V": {"on_each_member's_sign": {"agree": 9, "disagree": 0}, "on_each_pair's_order": {"agree": 30, "disagree": 0, "too_close_to_tell": 6}, "mean_difference": 2.13, "mean_absolute_difference_as_percent_of_the_mean_size": 25.6, "mean_absolute_difference_in_changes_between_members_as_percent_of_their_mean_size": 13.6}, "r²SCAN-D4 against ωB97M-V": {"on_each_member's_sign": {"agree": 9, "disagree": 0}, "on_each_pair's_order": {"agree": 31, "disagree": 0, "too_close_to_tell": 5}, "mean_difference": 1.8, "mean_absolute_difference_as_percent_of_the_mean_size": 21.6, "mean_absolute_difference_in_changes_between_members_as_percent_of_their_mean_size": 16.8}, "LC-ωPBE-D3(BJ) against ωB97M-V": {"on_each_member's_sign": {"agree": 9, "disagree": 0}, "on_each_pair's_order": {"agree": 30, "disagree": 0, "too_close_to_tell": 6}, "mean_difference": 2.33, "mean_absolute_difference_as_percent_of_the_mean_size": 28.0, "mean_absolute_difference_in_changes_between_members_as_percent_of_their_mean_size": 9.2}, "CCSD(T) against ωB97M-V": {"on_each_member's_sign": {"agree": 9, "disagree": 0}, "on_each_pair's_order": {"agree": 26, "disagree": 4, "too_close_to_tell": 6}, "mean_difference": -0.633, "mean_absolute_difference_as_percent_of_the_mean_size": 31.9, "mean_absolute_difference_in_changes_between_members_as_percent_of_their_mean_size": 84.7}}}]}